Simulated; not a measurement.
{"formula": "AlBr3", "space_group": "P2_1/c", "property": "relaxed structure and ground state", "method": {"name": "RPBE", "program": "dft", "in_general": "The crystal is relaxed with density functional theory in a plane-wave PAW code, using RPBE, a GGA functional, with spin. DFT starts from a learned potential's guess (PET-MAD or PET-OMat) where that lies near the starting structure, and from the starting structure too where the guess goes far. A few collinear magnetic orders are tried wherever a moment survives, and the relaxation keeps the starting symmetry unless such an order lowers it. All this is at 0 K, for perfectly ordered crystals, without zero-point energy, spin–orbit coupling, a Hubbard U or long-range dispersion forces."}, "caution": "Some of these results are doubtful; see the notes after them.", "structure": {"cell": {"a": 8.396, "b": 9.325, "c": 11.697, "beta": 96.95}, "sites": [["Al", "4e", 0.1713, 0.0764, 0.0632], ["Br", "4e", 0.1, 0.5494, 0.3783], ["Br", "4e", 0.2211, 0.189, 0.5306], ["Br", "4e", 0.3495, 0.5564, 0.6803]], "relaxed_in": "RPBE", "starting_structure": "a measured one from the Crystallography Open Database", "before_relaxation": {"space_group": "P2_1/c", "cell": {"a": 7.525, "b": 7.095, "c": 10.301, "beta": 96.45}, "sites": [["Al", "4e", 0.1975, 0.0918, 0.0508], ["Br", "4e", 0.0815, 0.5686, 0.3537], ["Br", "4e", 0.2499, 0.1075, 0.5096], ["Br", "4e", 0.4007, 0.5847, 0.6676]]}}, "values": {"volume_Å3_per_atom": 56.82, "density_g_per_cm3": 1.95, "formation_energy_eV_per_atom": -1.165, "band_gap_eV": 4.33, "least_direct_gap_eV": 4.33, "magnetic_order": "none"}, "measured": ["Measured at 293 K: a = 7.525 Å, b = 7.095 Å, c = 10.301 Å and β = 96.45° (Acta Chemica Scandinavica, 1997; COD 1557154). The relaxed volume is 66.3% larger. In the measured cell, the relaxed fractional coordinates put the farthest atom 0.66 Å from its measured place. One Al atom's 4 nearest Br in the measured crystal lie at a mean of 2.32 Å, and in the relaxed one the same atoms lie at a mean of 2.37 Å. Either the calculation or the measurement may be at fault, since published coordinates are often much less sure than the cell."], "notes_on_the_results": {"notes": ["Relaxed AlBr₃: space group P2_1/c, 16 atoms in the primitive cell, 56.82 Å³ per atom, 1.95 g/cm³", "Neighbours: Al has 4 Br (2 at 2.27 and 2 at 2.47 Å) [AlBr₄ tetrahedron, angles 93 to 120°]. Br1 has 2 Al at 2.47 Å (87° apart). Br2 has 1 Al at 2.27 Å. Br3 has 1 Al at 2.27 Å. The shortest Al–Al distance is 3.38 Å.", "The strongest bonds, judged by their lengths, form separate Al₂Br₆ groups, and the shortest contact between those is Br–Br at 4.80 Å.", "DFT ends in this structure from a learned potential's guess, which lay near the starting structure.", "Formation energy: −1.165 eV per atom, from fcc Al (space group Fm-3m) and solid Br₂ (space group Cmce).", "Magnetism: no moments survive from a start with parallel spins.", "Band gap (RPBE): 4.33 eV, direct, at Γ."], "on_the_method": {"caveats": ["Its layers, chains or molecules are all but unbound in this functional, so its volume probably depends on where the relaxation stopped."]}}, "run_times": {"this_calculation": ["RPBE single point (16 atoms, 18 k-points, spin-polarised): 15 s on 4 vCPUs (Intel Xeon).", "RPBE relaxation, 2 runs (16 atoms): 9 s (12 k-points, 2 steps) and 57 s (18 k-points, 17 steps) on 4 vCPUs (Intel Xeon).", "RPBE relaxation (16 atoms, 54 k-points, 2 steps): 7 s on 16 vCPUs (Intel Xeon).", "RPBE single point with band energies (16 atoms, 12 k-points, bands at 49 k-points): 10 s on 16 vCPUs (Intel Xeon).", "RPBE single point with band energies (16 atoms, 12 k-points, bands at 5 k-points): 7 s on 4 vCPUs (Intel Xeon).", "Together these used 10 vCPU-minutes."]}}